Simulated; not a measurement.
{"material": "amorphous SiO₂/largely crystalline HfO₂ with an oxide layer of 75% B and 25% Ce", "family": "dipole layers between amorphous silica and largely crystalline hafnia", "design": {"dopant": "B", "codopant": "Ce", "share": 25}, "added_cations_1e14_per_cm2": {"B": 5.44, "Ce": 1.81}, "method": "Learned potentials made this structure. NEP89 quenched the two films, and PET-MAD relaxed them, and then, with every mass set to 25 u, melted the middle of the stack at 5000 K, held it at 3200 K for 4.5 ps, cooled it to 1400 K in 9 ps and then to 100 K, and relaxed it. r²SCAN at 500 eV (PAW, Γ point, dipole correction) then relaxed it for up to 12 steps, towards 0.12 eV/Å. Atoms tagged 0 stayed where the potentials put them, and those tagged 2 moved as one body. The undoped stacks' and crystalline oxides' values were calculated beforehand in the DFT code, with the same PAW files. A threshold shift is the vacuum step of a blank, which is the same stack with a layer of HfO₂, less this stack's.", "check_against_measurements": "This method missed its check: for six elements, differences between mean shifts were 0.32 V off, where 0.25 was allowed and predicting no change gives 0.44. That supports a large change's direction, and not its size. The other quantities are unchecked. No measured shift was compared for B. No measured shift was compared for Ce.", "limits": "There is no silicon channel, gate metal or fixed charge, and the layer was put at the interface by hand. The potentials have no explicit long-range electrostatics. PET-MAD's energies favour large dipoles more than r²SCAN's do, so it probably exaggerates differences between layers. The slab's free faces can set its gap. The melt's height is fixed by an assumed volume for each oxide, which the added thickness mostly repeats.", "note": "This is one small glass. Its step scatters from glass to glass by 0.6 to 1.2 V, depending on the layer, so only the mean of many is a prediction. A state's shares are as the DFT code divides it among the atoms, and another division would give other shares.", "zero_of_the_shifts": "The blank only adds HfO₂ to HfO₂, which should shift nothing, yet its vacuum step lies 0.26 ± 0.05 V from that of the stack with no layer, for an unknown cause. So the zero of these shifts is unsure by about that much, and those from the blank were mostly more negative than the measured ones.", "threshold_shift_of_all_cells_V": {"mean": -0.508, "standard_error": 0.073, "cells": 122, "mean_from_the_stack_with_no_layer": -0.241}, "r2SCAN": {"vacuum_step_hafnia_less_silica_eV": -2.135, "slab_gap_eV": 0.787, "highest_filled_state_shares": {"Si": 0.03, "O": 0.92, "Hf": 0.0, "B": 0.01, "Ce": 0.04}, "lowest_empty_state_shares": {"Si": 0.0, "O": 0.04, "Hf": 0.0, "B": 0.0, "Ce": 0.96}, "threshold_shift_V": 0.294, "largest_force_left_eV_per_angstrom": 0.264, "dopants": {"B": {"effective_coordination_number": 2.95, "oxygen_bond_angstrom": 1.367, "share_of_its_oxygens_on_Si": 0.29, "share_of_its_oxygens_on_Hf": 0.36}, "Ce": {"effective_coordination_number": 5.21, "oxygen_bond_angstrom": 2.252, "share_of_its_oxygens_on_Si": 0.42, "share_of_its_oxygens_on_Hf": 0.42}}, "Si_O_Si_bridges": 43, "oxygens_on_one_Si": 10, "O_O_bonds": 0}, "structure_from_the_learned_potentials": {"cell_angstrom": [10.5, 10.5, 29.0], "elements": "Si O O O O Si Si O O O Si O Si O O Si Si O Si Si O O O O O O O Si O O Si O O O O O O O Si O Si Si O O Si O Si O O O O Si O O O O Si O O O Si O O Si O O Si O O Si Si Si O O O O Hf O O Hf Hf O O O O O Hf O O O O O Hf O O O Hf O O O O O O Hf O O Hf Hf Hf O O O O O Hf O O Hf Hf Hf O O Hf O O Hf O O O O Hf Hf O O Hf O Hf O Hf Hf O Hf Hf O O B B O O B B O O O O O Ce O Ce B O B O O O", "tags": "111110100100100011010101010011010011110010011010100100100001111001011011112111211211121112121122212211112122121221111112222221212122112222122222111111111111111111111", "positions_angstrom": [[9.352, 3.26, 15.067], [7.894, 0.185, 10.047], [1.926, 9.121, 12.024], [9.08, 10.33, 12.361], [9.394, 4.676, 14.317], [1.683, 9.349, 5.993], [9.187, 6.869, 9.721], [3.358, 4.165, 8.589], [4.925, 0.256, 5.751], [8.786, 8.302, 10.442], [9.61, 0.079, 6.178], [5.833, 0.377, 8.218], [3.334, 2.587, 11.548], [0.012, 7.313, 8.87], [5.95, 8.423, 5.421], [5.747, 9.278, 8.487], [7.982, 1.801, 10.046], [2.256, 3.785, 11.952], [7.364, 8.308, 6.265], [6.233, 2.946, 12.155], [2.105, 6.207, 7.836], [8.084, 3.082, 16.102], [8.967, 1.576, 5.999], [9.441, 2.058, 13.925], [4.511, 8.769, 7.542], [5.448, 8.67, 9.954], [7.072, 8.589, 7.849], [4.584, 9.181, 5.948], [9.106, 2.199, 11.182], [3.076, 1.046, 12.072], [1.116, 0.447, 8.298], [4.66, 3.282, 12.111], [8.209, 4.13, 6.69], [3.106, 8.949, 5.27], [0.41, 8.378, 14.016], [1.389, 6.446, 12.367], [6.632, 2.467, 10.651], [5.028, 6.036, 14.346], [8.014, 2.541, 6.922], [8.266, 6.064, 8.59], [8.201, 9.602, 11.212], [0.682, 6.831, 7.465], [0.907, 7.991, 6.386], [0.718, 1.109, 12.247], [4.44, 7.523, 14.003], [1.533, 2.036, 8.283], [9.654, 1.348, 12.476], [8.243, 2.182, 8.493], [1.271, 5.064, 9.958], [2.145, 10.183, 7.305], [6.48, 2.259, 6.514], [1.785, 0.155, 11.499], [10.131, 0.107, 7.735], [10.202, 5.732, 6.809], [6.314, 1.703, 13.238], [7.892, 6.78, 6.096], [8.597, 5.654, 7.04], [3.987, 2.076, 7.323], [8.492, 9.428, 5.858], [0.158, 3.124, 16.146], [2.006, 5.311, 11.386], [3.354, 5.99, 10.57], [9.396, 5.869, 10.965], [5.31, 1.259, 6.955], [0.48, 10.253, 5.299], [3.499, 2.155, 9.998], [3.064, 2.584, 8.521], [1.401, 0.042, 9.89], [6.697, 6.646, 11.422], [2.675, 5.5, 9.156], [5.911, 8.035, 11.408], [1.646, 7.908, 13.079], [0.281, 0.039, 20.052], [3.767, 10.137, 16.283], [1.95, 9.2, 21.916], [5.681, 4.106, 15.55], [7.107, 9.185, 18.183], [5.03, 8.446, 15.184], [8.949, 9.2, 21.915], [3.752, 9.268, 18.372], [1.957, 6.686, 19.559], [3.701, 8.874, 23.729], [3.714, 7.794, 19.897], [7.143, 5.281, 20.107], [8.935, 10.279, 18.17], [1.946, 1.227, 21.715], [0.328, 4.021, 18.057], [0.224, 5.239, 20.043], [1.937, 5.278, 18.07], [5.45, 3.948, 21.915], [8.939, 4.929, 18.048], [8.95, 3.952, 21.918], [5.46, 6.637, 19.564], [1.864, 0.201, 17.973], [3.699, 1.181, 23.669], [0.198, 6.433, 23.679], [3.701, 10.313, 22.198], [10.497, 2.514, 19.352], [7.2, 6.432, 23.674], [1.951, 3.952, 21.913], [10.401, 7.671, 19.319], [7.184, 0.104, 20.104], [5.556, 0.044, 18.159], [5.555, 1.496, 19.501], [0.202, 3.622, 23.728], [7.412, 7.731, 19.513], [5.449, 7.727, 23.305], [0.199, 10.315, 22.199], [7.042, 3.932, 17.557], [7.198, 3.622, 23.73], [5.335, 2.754, 17.87], [0.199, 8.875, 23.728], [8.947, 1.228, 21.718], [5.403, 5.25, 18.09], [3.725, 4.023, 18.34], [5.631, 0.115, 14.789], [3.63, 0.065, 19.981], [8.935, 1.187, 19.624], [8.894, 6.275, 19.634], [8.949, 7.728, 23.305], [8.951, 6.479, 21.721], [3.701, 6.432, 23.677], [5.449, 2.476, 23.304], [5.447, 1.227, 21.718], [0.199, 1.182, 23.671], [1.962, 1.437, 19.607], [7.198, 8.873, 23.729], [7.698, 8.177, 16.594], [5.447, 6.475, 21.721], [1.144, 10.487, 14.996], [8.95, 2.476, 23.304], [1.949, 7.729, 23.308], [7.486, 2.513, 19.064], [3.661, 5.302, 20.021], [0.2, 5.067, 22.206], [5.451, 9.198, 21.913], [3.7, 5.065, 22.203], [7.2, 1.181, 23.675], [0.313, 9.276, 18.185], [7.2, 5.064, 22.203], [1.948, 6.479, 21.724], [1.95, 2.477, 23.301], [7.201, 10.315, 22.201], [3.699, 3.623, 23.728], [4.474, 2.157, 14.785], [0.502, 9.235, 15.1], [4.51, 3.36, 15.468], [7.101, 4.134, 12.74], [2.837, 7.603, 14.136], [4.773, 9.77, 15.442], [7.508, 7.276, 15.6], [5.344, 8.054, 18.058], [6.865, 9.205, 12.003], [6.877, 6.001, 15.958], [2.063, 8.146, 18.107], [0.009, 8.883, 16.297], [8.302, 5.882, 12.784], [4.688, 7.963, 12.479], [2.186, 1.48, 15.985], [5.513, 1.342, 14.25], [3.409, 3.693, 16.145], [5.84, 5.453, 15.256], [3.741, 2.578, 19.817], [2.053, 2.72, 17.979], [7.861, 7.392, 14.321]]}, "structure_after_r2SCAN": {"cell_angstrom": [10.5, 10.5, 29.0], "elements": "Si O O O O Si Si O O O Si O Si O O Si Si O Si Si O O O O O O O Si O O Si O O O O O O O Si O Si Si O O Si O Si O O O O Si O O O O Si O O O Si O O Si O O Si O O Si Si Si O O O O Hf O O Hf Hf O O O O O Hf O O O O O Hf O O O Hf O O O O O O Hf O O Hf Hf Hf O O O O O Hf O O Hf Hf Hf O O Hf O O Hf O O O O Hf Hf O O Hf O Hf O Hf Hf O Hf Hf O O B B O O B B O O O O O Ce O Ce B O B O O O", "tags": "111110100100100011010101010011010011110010011010100100100001111001011011112111211211121112121122212211112122121221111112222221212122112222122222111111111111111111111", "positions_angstrom": [[9.015, 2.994, 14.864], [7.755, 0.123, 10.024], [1.836, 8.996, 11.945], [9.15, 10.174, 12.19], [9.222, 4.488, 14.318], [1.683, 9.349, 5.993], [9.19, 6.836, 9.709], [3.358, 4.165, 8.589], [4.925, 0.256, 5.751], [8.674, 8.249, 10.329], [9.61, 0.079, 6.178], [5.833, 0.377, 8.218], [3.339, 2.45, 11.503], [0.012, 7.313, 8.87], [5.95, 8.423, 5.421], [5.747, 9.278, 8.487], [7.951, 1.728, 9.992], [2.233, 3.616, 11.911], [7.364, 8.308, 6.265], [6.206, 2.876, 12.119], [2.105, 6.207, 7.836], [7.695, 2.721, 15.79], [8.967, 1.576, 5.999], [9.182, 1.88, 13.687], [4.511, 8.769, 7.542], [5.448, 8.651, 9.956], [7.072, 8.589, 7.849], [4.584, 9.181, 5.948], [9.188, 2.053, 11.01], [3.086, 0.89, 11.99], [1.116, 0.447, 8.298], [4.634, 3.208, 12.051], [8.209, 4.13, 6.69], [3.106, 8.949, 5.27], [0.123, 8.015, 13.663], [1.415, 6.23, 12.349], [6.653, 2.448, 10.624], [4.842, 5.94, 14.22], [8.014, 2.541, 6.922], [8.266, 6.064, 8.59], [8.133, 9.515, 11.135], [0.682, 6.831, 7.465], [0.907, 7.991, 6.386], [0.743, 1.028, 12.284], [4.302, 7.445, 13.934], [1.533, 2.036, 8.283], [9.646, 1.204, 12.316], [8.243, 2.182, 8.493], [1.273, 4.979, 9.92], [2.145, 10.183, 7.305], [6.48, 2.259, 6.514], [1.757, 0.048, 11.46], [10.131, 0.107, 7.735], [10.202, 5.732, 6.809], [6.241, 1.574, 13.13], [7.892, 6.78, 6.096], [8.597, 5.654, 7.04], [3.987, 2.076, 7.323], [8.492, 9.428, 5.858], [-0.195, 2.652, 15.89], [2.018, 5.14, 11.345], [3.352, 5.906, 10.59], [9.402, 5.901, 11.002], [5.31, 1.259, 6.955], [0.48, 10.253, 5.299], [3.533, 2.073, 9.955], [3.064, 2.584, 8.521], [1.354, 0.004, 9.875], [6.614, 6.587, 11.491], [2.675, 5.5, 9.156], [5.862, 7.993, 11.412], [1.546, 7.739, 12.939], [-0.124, -0.48, 19.569], [3.41, 10.007, 15.862], [1.544, 8.648, 21.418], [5.265, 3.79, 15.102], [6.751, 8.677, 18.016], [4.914, 8.341, 15.134], [8.543, 8.648, 21.416], [3.376, 8.765, 17.866], [1.524, 6.235, 19.086], [3.295, 8.321, 23.23], [3.296, 7.304, 19.386], [6.746, 4.749, 19.48], [8.508, 9.799, 17.729], [1.54, 0.675, 21.216], [-0.037, 3.58, 17.754], [-0.202, 4.784, 19.564], [1.565, 4.827, 17.64], [5.043, 3.396, 21.416], [8.609, 4.432, 17.634], [8.544, 3.4, 21.42], [5.029, 6.138, 19.126], [1.402, -0.247, 17.465], [3.293, 0.629, 23.17], [-0.208, 5.881, 23.181], [3.295, 9.76, 21.7], [10.146, 2.01, 18.986], [6.794, 5.88, 23.176], [1.545, 3.399, 21.415], [10.075, 7.222, 18.933], [6.803, -0.421, 19.631], [5.207, -0.463, 17.712], [5.174, 1.016, 19.026], [-0.204, 3.07, 23.229], [6.866, 7.328, 19.469], [5.043, 7.175, 22.806], [-0.207, 9.762, 21.701], [6.665, 3.561, 17.278], [6.792, 3.07, 23.231], [4.976, 2.311, 17.448], [-0.207, 8.323, 23.229], [8.541, 0.676, 21.219], [4.93, 4.816, 17.608], [3.334, 3.545, 17.911], [5.53, -0.013, 14.678], [3.199, -0.488, 19.471], [8.567, 0.723, 19.161], [8.444, 5.934, 19.042], [8.543, 7.176, 22.807], [8.545, 5.927, 21.222], [3.295, 5.879, 23.178], [5.043, 1.924, 22.806], [5.041, 0.675, 21.22], [-0.207, 0.629, 23.172], [1.576, 0.915, 19.133], [6.792, 8.321, 23.23], [7.828, 7.032, 17.098], [5.041, 5.923, 21.222], [0.669, 10.136, 14.673], [8.544, 1.924, 22.805], [1.543, 7.177, 22.81], [7.085, 2.017, 18.712], [3.274, 4.792, 19.579], [-0.206, 4.514, 21.707], [5.044, 8.646, 21.414], [3.294, 4.513, 21.705], [6.794, 0.628, 23.177], [-0.088, 8.815, 17.734], [6.794, 4.511, 21.704], [1.542, 5.927, 21.225], [1.544, 1.924, 22.802], [6.795, 9.762, 21.703], [3.293, 3.07, 23.23], [4.143, 1.838, 14.371], [0.049, 8.886, 14.73], [4.119, 3.041, 15.04], [7.049, 4.058, 12.731], [2.696, 7.601, 14.08], [4.591, 9.679, 15.246], [7.496, 6.599, 15.8], [5.034, 7.571, 17.65], [6.864, 9.115, 12.032], [6.658, 5.421, 15.793], [1.662, 7.694, 17.588], [-0.524, 8.5, 15.862], [8.254, 5.839, 12.812], [4.599, 7.961, 12.446], [1.763, 1.153, 15.548], [5.346, 1.156, 14.031], [3.001, 3.315, 15.727], [5.571, 5.121, 14.998], [3.365, 2.047, 19.367], [1.685, 2.255, 17.564], [7.789, 7.122, 14.629]]}, "run_times": ["melt and quench of 2 cells with the learned potential PET-MAD, 64 runs (165 atoms): 2,127 to 4,550 s each on 4 vCPUs (AMD EPYC, Intel Xeon).", "r²SCAN relaxation, 126 runs (165 atoms): 375 to 9,217 s each on 16 vCPUs (AMD EPYC, Intel Xeon).", "HSE06 single point, 3 runs (165 atoms): 893 to 955 s each on 16 vCPUs (Intel Xeon).", "r²SCAN relaxation, with no result as it passed its time limit: 21,604 s on 16 vCPUs (Intel Xeon)."]}